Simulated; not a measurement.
{"formula": "La2B5", "space_group": "C2/c", "property": "magnetic moments under pressure", "method": {"name": "r²SCAN, from cells of slightly less and more volume with the shape and atoms relaxed, at 0 K", "program": "dft", "known_error": "In our tests of r²SCAN on three strongly magnetic metals, the net moment's fall with pressure was within 12% of the measured one in two of them, but three times too small in YFe₂, and in 29 crystals whose d ln m/d ln V was 1 or more, another meta-GGA found no magnetic order in half, and typically differed by a factor of two in the rest."}, "caution": "The crystal's structure or ground state is in some doubt; see the notes after the results.", "structure": {"cell": {"a": 15.645, "b": 7.414, "c": 7.442, "beta": 111.13}, "sites": [["La", "8f", 0.1185, 0.0647, 0.2166], ["La", "8f", 0.1173, 0.4273, 0.5837], ["B", "8f", 0.0462, 0.2468, 0.8407], ["B", "8f", 0.1615, 0.25, 0.9334], ["B", "8f", 0.249, 0.2909, 0.169], ["B", "8f", 0.2497, 0.3451, 0.4045], ["B", "8f", 0.2499, 0.4199, 0.9586]], "relaxed_in": "r²SCAN", "starting_structure": "a guess, made by putting other elements into another crystal's structure, and relaxing or resizing it with learned potentials"}, "values": {"log_moment_slope_with_log_volume": 2.05, "hydrostatic_bulk_modulus_GPa": 102}, "ground_state": {"method": "r²SCAN", "program": "dft", "energy_above_hull_meV_per_atom": 6, "magnetic_order": "ferromagnetic", "kind_of_order_is_decided_in_this_method": false}, "notes_on_the_results": {"notes": ["With 2% less and more volume (steps of 0.02 in ln V), and the shape and atoms relaxed, in the same magnetic order, the pressure changes by +2.14 and −1.95 GPa, which is a bulk modulus of 102 GPa. Each 1% of volume changes a by 0.48%, b by 0.32% and c by 0.31%, and the angles too.", "The integral of the spin density's size, which is 0.07 μB per atom, changes by −4.66% when squeezed and by +3.53% when stretched, so d ln m/d ln V is 2.05. The net moment changes by −0.025 and +0.018 μB per formula unit.", "The remaining notes are on the crystal's structure and ground state.", "The magnetic order is undecided, since a rougher run with opposed spins, which are slight within the atomic spheres, ended near or below parallel spins and wasn't followed up. DFT often gives a metal weak moments that the real one lacks, so this one's may not be real."]}, "run_times": {"this_property": ["r²SCAN relaxation in a fixed cell, 9 runs (28 atoms, 245 k-points, spin-polarised): from 77 s (3 steps) to 6.3 min (5 steps) on 16 vCPUs, summing to 28 min."]}}